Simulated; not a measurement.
{"formula": "BaNi5P2", "space_group": "Immm", "property": "orbital make-up of the electronic states", "method": {"name": "r²SCAN, with Löwdin's projections of the states", "program": "our DFT code", "known_error": "In our tests on 61 crystals, our DFT code and VASP agreed within 0.05 eV on a centre and 1 point on a share nine times in ten, but another choice of orbitals often changes a share by 10 to 60% of itself, and typically moves a centre by 0.1 eV, or by 0.3 for an early metal's d and 0.7 for a metal's p."}, "notes": ["Our DFT code projects the states on free atoms' orbitals, made orthogonal by Löwdin's method, and our own script averages over energy, so counts and shares are approximate.", "A shell's centre is the mean energy of the middle 80% of its filled states, over all its element's atoms, and its marks are the means around their 10% and 90% points. Its count includes its share of the bonds, so a formally empty shell has one too.", "Energies are from the Fermi level, and states are counted down to −12 eV, or −17 for Ba 5p and P 3p. A shell may have gaps between its marks, so its centre is a mean and needn't be a level. Weight in a distant band can pull a mark far out, and the centre too.", "Densities of states are of both spins, and are converged to about 5%, except beside narrow peaks and in dips. Those at the Fermi level are averaged over about 0.1 eV, so beside a steep edge they take in its tail.", "The rest of the states lies in shells that aren't named, such as most elements' outer s, or in no orbital, as between the atoms. Most metals' empty p shells aren't projected on, so their neighbours' counts and shares take in part of that weight.", "The empty d shell of Ba is projected on for the shares, and not for the counts.", "The d shell of Ba is wide enough to take in part of the neighbours' states, so its weight at the Fermi level can be too high.", "These states are calculated without spin–orbit coupling, which would split Ba 5p."], "structure": {"cell": {"a": 3.728, "b": 6.467, "c": 9.697}, "sites": [["Ba", "2a", 0, 0, 0], ["Ni", "2d", 0.5, 0, 0.5], ["Ni", "8l", 0, 0.1851, 0.3242], ["P", "4j", 0.5, 0, 0.2743]], "relaxed_in": "r²SCAN", "starting_structure": "a calculated one from the Alexandria database"}, "values": {"filled_shells": {"Ba 5p": {"electrons_per_atom": 6.0, "centre_eV": -13.23, "lower_mark_eV": -14.1, "upper_mark_eV": -11.4}, "Ni 3d": {"electrons_per_atom": 8.9, "centre_eV": -2.0, "lower_mark_eV": -3.9, "upper_mark_eV": -0.9}, "P 3p": {"electrons_per_atom": 4.0, "centre_eV": -5.15, "lower_mark_eV": -6.9, "upper_mark_eV": -1.6}}, "states_at_the_fermi_level_per_eV_per_atom": 0.7, "mean_states_per_eV_per_atom_in_ranges_from_the_fermi_level": {"−1.5 to 0 eV": 1.45, "−0.3 to 0 eV": 0.82, "0 to 0.3 eV": 0.49, "0 to 1.5 eV": 0.46}, "shares_at_the_fermi_level_percent": {"Ni 3d": 69, "P 3p": 17, "Ba 5d": 7, "the rest": 8}, "states_at_the_fermi_level_per_eV_per_atom_of_its_element": {"Ba 5d": 0.38, "Ni 3d": 0.77, "P 3p": 0.47}}, "ground_state": {"method": "r²SCAN", "program": "our DFT code", "energy_above_hull_meV_per_atom": 116, "magnetic_order": "none"}, "notes_on_the_results": {"notes": ["Within 1.5 eV of the Fermi level the density of states, per eV and atom and averaged over about 0.1 eV, is highest (3.22) at −1.30 eV. It stays above half of that from −2.43 to −1.02 eV, which reaches beyond those 1.5 eV. Within 1.5 eV of the Fermi level it is lowest (0.33) at the upper end of that range."]}, "run_times": {"this_property": ["Our DFT code, r²SCAN single point with density of states, 2 runs (8 atoms, 11×11×11 k-mesh, 20×20×20 k-mesh for the density of states): 31 to 44 s each on 16 vCPUs (AMD EPYC).", "Of these, the runs added for the analysis of the shells (methods run: r²SCAN) used 12 vCPU-minutes.", "Of these, the runs added for the analysis of the Fermi level (methods run: r²SCAN) used 8.3 vCPU-minutes.", "A calculation may also rest on runs that weren't added for it."]}}